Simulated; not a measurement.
{"material": "Pnma CoB(210) on I4₁/amd Sn(100)", "family": "joints between two conductors", "design": {"substrate": "Sn", "film": "CoB", "fit": 1}, "method": "One abrupt interface between two stoichiometric slabs in vacuum, at 0 K, with the film strained to the substrate. Indices are on the axes of each space group's standard setting. Each crystal was relaxed beforehand in r²SCAN+rVV10 in VASP. The learned potential PET-MAD ranked its faces and endings, and with D3 chose the arrangement, and but for magnetic metals and some other magnets set the film's thinning and inner displacements and each slab's far face, which DFT holds as they are. r²SCAN+rVV10 in our DFT code (PAW, 480 eV, dipole correction) relaxed up to 6 Å on each side of the interface, and the same atoms of each slab alone, for up to three pairs of endings. The values are those of the pair with the highest work of separation less the cost of its two cuts, which is the potential's less what the bare slabs gain in DFT.", "check_against_measurements": {"summary": "The works were compared with published values for 30 pairs. The 6 pairs of solid elements, whose values rest on estimated surface energies, were 0.27 J/m² off (root mean square), but the 24 of a metal on a carbide, nitride or boride, mostly measured as liquid drops and then raised by 28% (the median by which the solid metals' calculated surface energies exceed their liquids' measured surface tensions), were 1.3 J/m² too high on average, and their differences hardly beat predicting none (1.15 against 1.26 J/m²). The work functions of 41 faces, nearly all of elements, were 0.31 eV off, and 0.11 eV too low on average. Works between other compounds, and the distance, are unchecked. About a fifth of the library was added after this comparison: most of its magnets, ordered alloys and semimetals, every crystal of over 24 atoms, and those with Pr, Nd or a noble gas.", "properties": {"work of separation": {"bar": "missed, with an error in a change of 1.18 J/m², against a bar of 0.45 and 1.44 for predicting no change", "least_change_taken_as_resolved": "1.45 J/m²"}, "contact potential": {"bar": "missed, with an error in a change of 0.41 eV, against a bar of 0.30 and 0.82 for predicting no change", "least_change_taken_as_resolved": "0.45 eV"}}}, "warnings": ["Nothing tests how far the two crystals would react in time, or whether this interface could be grown. Other faces, endings or oxygen contents can give very different values."], "substrate": {"formula": "Sn", "space_group": "I4_1/amd", "lattice_lengths_A": [5.836, 5.836, 3.185], "face": "(100)", "cells_in_the_ending": 1, "outer_planes_before_relaxing": "Sn₂, Sn₂ at 2.9 Å", "bare_work_function_eV": 4.06}, "film": {"formula": "CoB", "space_group": "Pnma", "lattice_lengths_A": [5.106, 3.041, 3.88], "face": "(210)", "cells_in_the_ending": 1, "outer_planes_before_relaxing": "Co₂B₂, Co₂B₂ at 0.6 Å, Co₂B₂ at 2.0 Å, Co₂B₂ at 2.6 Å", "on_the_relaxed_bare_face": "each element's outermost atom lies at a depth of 0.0 Å for B and 0.2 Å for Co", "note": "The lattice lengths are the unstrained crystal's, and the bare levels the strained film's.", "bare_work_function_eV": 5.43}, "fit": "3 cells of CoB(210) on 5 of Sn(100), with [1-2-1] along [012], in 93.0 Å² and 184 atoms; the film is strained by +4.0% and −3.3% in the plane and −0.4% along its normal", "values": {"work_of_separation_J_per_m2": 1.94, "shortest_distance_across_A": 2.4, "contact_potential_eV": 1.36}, "standard_errors": {}, "definitions": {"work_of_separation_J_per_m2": "The energy to part the interface into two relaxed slabs, with the film still strained.", "shortest_distance_across_A": "The shortest distance between an atom of the substrate and one of the film.", "contact_potential_eV": "The film's work function less the substrate's, on the bare faces that join."}, "search": ["the learned potential PET-MAD, with D3's dispersion, relaxed 32 placings, and has a work of separation of 1.83 J/m² for this one", "Sn ends, before relaxing and in one cell of its face, in Sn₂, Sn₂ at 2.9 Å", "CoB ends, before relaxing and in one cell of its face, in Co₂B₂, Co₂B₂ at 0.6 Å, Co₂B₂ at 2.0 Å, Co₂B₂ at 2.6 Å"], "other_endings": [], "bonding": "shortest distance across 2.40 Å (B–Sn, the film's atom first); contacts within 1.17 times their covalent radii and 0.7 Å of both atoms' shortest: B–Sn 3.2 per nm² at 2.40–2.54 Å, Co–Sn 18.3 per nm² at 2.55–3.00 Å", "structure": {"cell_A": [[-6.371, 5.836, 0.0], [-9.556, -5.836, 0.0], [0.0, 0.0, 34.56]], "symbols": "Sn Sn Sn Sn Sn Sn Sn Sn Sn Sn Sn Sn Sn Sn Sn Sn Sn Sn Sn Sn Sn Sn Sn Sn Sn Sn Sn Sn Sn Sn Sn Sn Sn Sn Sn Sn Sn Sn Sn Sn B B Co Co Co Co B B B B Co Co Co Co B B B B Co Co Co Co B B B B Co Co Co Co B B B B Co Co Co Co B B B B Co Co Co Co B B B B Co Co Co Co B B B B Co Co Co Co B B B B Co Co Co Co B B B B Co Co Co Co B B B B Co Co Co Co B B B B Co Co Co Co B B B B Co Co Co Co B B B B Co Co Co Co B B B B Co Co Co Co B B B B Co Co Co Co B B B B Co Co Co Co B B B B Co Co Co Co B B", "substrate_atoms": 40, "positions_from_the_learned_potential_A": [[-9.99, 2.92, 6.74], [-13.18, 0.0, 6.78], [-11.79, -0.0, 9.5], [-4.95, -2.92, 9.48], [-10.23, 2.92, 12.36], [-12.83, -0.01, 12.44], [-11.95, 0.1, 15.48], [-4.66, -2.76, 15.34], [-6.81, 2.92, 6.74], [-9.99, 0.0, 6.78], [-8.61, -0.0, 9.5], [-8.13, 2.92, 9.48], [-7.06, 2.9, 12.34], [-9.68, -0.0, 12.39], [-8.91, -0.16, 15.44], [-8.0, 2.94, 15.32], [-3.62, 2.92, 6.74], [-6.81, 0.0, 6.78], [-5.42, -0.0, 9.5], [-4.95, 2.92, 9.48], [-3.91, 2.94, 12.39], [-6.52, -0.0, 12.4], [-5.63, 0.02, 15.34], [-4.64, 2.98, 15.53], [-9.99, -2.91, 6.74], [-3.62, 0.0, 6.78], [-2.24, -0.0, 9.5], [-11.32, -2.92, 9.48], [-10.28, -2.91, 12.41], [-3.37, 0.05, 12.36], [-2.45, -0.1, 15.25], [-10.98, -3.08, 15.63], [-6.81, -2.91, 6.74], [-0.44, 0.0, 6.78], [-14.98, -0.0, 9.5], [-8.13, -2.92, 9.48], [-7.04, -2.93, 12.35], [-0.19, -0.02, 12.36], [-15.08, -0.0, 15.2], [-7.86, -2.97, 15.25], [-3.92, -1.82, 27.82], [-7.4, 0.02, 27.81], [-5.48, -0.48, 27.56], [-8.37, 3.51, 27.56], [-10.42, 1.93, 27.26], [-7.51, -2.0, 27.26], [-5.52, -2.5, 27.35], [-9.5, -2.49, 27.35], [-6.05, -1.35, 25.92], [-8.42, 4.55, 25.92], [-7.53, 0.1, 25.75], [-4.08, -1.81, 25.76], [-6.1, -3.35, 25.34], [-8.51, 2.43, 25.34], [-7.6, -1.95, 25.23], [-10.52, 1.94, 25.23], [-8.17, -0.77, 23.97], [-4.18, -0.74, 23.98], [-2.21, -1.28, 23.84], [-6.19, -1.26, 23.85], [-8.24, -2.8, 23.43], [-10.62, 3.01, 23.43], [-8.64, 2.51, 23.27], [-6.27, -3.35, 23.27], [-9.28, 3.69, 22.04], [-6.34, -0.18, 22.04], [-4.37, -0.72, 21.88], [-8.36, -0.7, 21.88], [-9.35, 1.64, 21.47], [-6.42, -2.26, 21.48], [-10.81, 3.07, 21.33], [-8.43, -2.79, 21.34], [-5.02, -1.58, 20.1], [-8.48, 0.37, 20.1], [-6.51, -0.17, 19.98], [-9.43, 3.76, 19.94], [-11.48, 2.2, 19.54], [-8.55, -1.71, 19.56], [-6.56, -2.18, 19.41], [-9.51, 1.65, 19.38], [-7.12, -1.03, 18.1], [-3.15, -1.01, 18.08], [-8.6, 0.38, 17.99], [-5.14, -1.53, 18.01], [-7.18, -3.08, 17.74], [-9.6, 2.71, 17.64], [-8.66, -1.69, 17.49], [-11.63, 2.21, 17.49], [-11.36, 0.12, 27.82], [-8.46, -3.87, 27.81], [-12.91, 1.47, 27.56], [-9.43, -0.38, 27.56], [-11.48, -1.96, 27.26], [-14.94, -0.05, 27.26], [-12.95, -0.56, 27.35], [-1.01, -0.55, 27.35], [-13.48, 0.6, 25.92], [-9.48, 0.66, 25.92], [-8.59, -3.79, 25.75], [-11.51, 0.13, 25.76], [-13.53, -1.41, 25.34], [-9.57, -1.46, 25.34], [-15.03, -0.0, 25.23], [-11.58, -1.95, 25.23], [-9.23, -4.66, 23.97], [-11.61, 1.2, 23.98], [-9.64, 0.67, 23.84], [-13.62, 0.68, 23.85], [-6.12, 4.98, 23.43], [-11.68, -0.88, 23.43], [-9.71, -1.38, 23.27], [-13.7, -1.4, 23.27], [-10.34, -0.2, 22.04], [-7.4, -4.07, 22.04], [-11.8, 1.23, 21.88], [-9.42, -4.59, 21.88], [-10.4, -2.24, 21.47], [-13.86, -0.32, 21.48], [-11.87, -0.81, 21.34], [-6.31, 5.0, 21.33], [-12.47, 0.35, 20.1], [-9.54, -3.51, 20.09], [-7.57, -4.07, 19.98], [-10.49, -0.15, 19.93], [-12.53, -1.69, 19.57], [-9.62, -5.58, 19.53], [-14.01, -0.26, 19.38], [-10.56, -2.2, 19.37], [-8.2, -4.9, 18.09], [-10.58, 0.92, 18.08], [-9.67, -3.47, 17.99], [-12.59, 0.39, 18.01], [-14.66, -1.12, 17.59], [-10.65, -1.17, 17.49], [-9.77, -5.55, 17.47], [-12.7, -1.63, 17.52], [-2.86, 2.07, 27.82], [-6.34, 3.91, 27.81], [-4.42, 3.41, 27.56], [-10.5, -4.27, 27.56], [-2.99, -0.01, 27.26], [-6.44, 1.89, 27.26], [-4.46, 1.39, 27.35], [-8.44, 1.4, 27.35], [-4.99, 2.54, 25.92], [-10.54, -3.23, 25.92], [-6.47, 3.99, 25.75], [-3.02, 2.08, 25.76], [-5.04, 0.54, 25.34], [-1.07, 0.48, 25.34], [-6.54, 1.94, 25.23], [-3.09, -0.0, 25.23], [-7.11, 3.12, 23.97], [-12.67, -2.69, 23.98], [-10.71, -3.22, 23.84], [-5.13, 2.63, 23.85], [-7.18, 1.09, 23.43], [-3.19, 1.06, 23.43], [-1.21, 0.56, 23.27], [-5.21, 0.54, 23.27], [-11.4, -4.09, 22.04], [-5.28, 3.71, 22.04], [-12.86, -2.67, 21.88], [-7.3, 3.19, 21.88], [-1.91, -0.3, 21.46], [-5.36, 1.64, 21.48], [-3.38, 1.13, 21.34], [-7.38, 1.11, 21.34], [-3.97, 2.32, 20.11], [-7.42, 4.27, 20.08], [-5.45, 3.74, 19.94], [-1.99, 1.82, 19.95], [-4.05, 0.27, 19.54], [-7.5, 2.18, 19.54], [-5.51, 1.72, 19.41], [-2.08, -0.27, 19.38], [-6.09, 2.87, 18.08], [-11.65, -2.93, 18.11], [-7.55, 4.29, 18.02], [-4.09, 2.38, 18.02], [-6.11, 0.82, 17.73], [-2.16, 0.79, 17.63], [-7.62, 2.18, 17.51], [-4.17, 0.33, 17.48]], "relaxed_positions_A": [[-9.99, 2.92, 6.74], [-13.18, 0.0, 6.78], [-11.79, -0.0, 9.5], [-4.95, -2.92, 9.48], [-10.28, 2.94, 12.41], [-12.74, -0.02, 12.46], [-12.0, 0.17, 15.52], [-4.67, -2.76, 15.37], [-6.81, 2.92, 6.74], [-9.99, 0.0, 6.78], [-8.61, -0.0, 9.5], [-8.13, 2.92, 9.48], [-7.12, 2.92, 12.34], [-9.59, 0.0, 12.41], [-8.92, -0.07, 15.48], [-7.98, 3.04, 15.36], [-3.62, 2.92, 6.74], [-6.81, 0.0, 6.78], [-5.42, -0.0, 9.5], [-4.95, 2.92, 9.48], [-3.96, 2.95, 12.42], [-6.41, 0.01, 12.41], [-5.71, -0.01, 15.38], [-4.72, 2.95, 15.58], [-9.99, -2.91, 6.74], [-3.62, 0.0, 6.78], [-2.24, -0.0, 9.5], [-11.32, -2.92, 9.48], [-10.32, -2.89, 12.47], [-3.27, 0.04, 12.35], [-2.53, -0.03, 15.3], [-11.05, -3.02, 15.66], [-6.81, -2.91, 6.74], [-0.44, 0.0, 6.78], [-14.98, -0.0, 9.5], [-8.13, -2.92, 9.48], [-7.08, -2.91, 12.36], [-0.08, -0.01, 12.4], [-15.09, 0.03, 15.28], [-7.89, -2.92, 15.29], [-3.87, -1.86, 27.89], [-7.35, -0.02, 27.88], [-5.42, -0.52, 27.63], [-8.32, 3.48, 27.63], [-10.36, 1.89, 27.33], [-7.45, -2.04, 27.33], [-5.46, -2.54, 27.43], [-9.44, -2.53, 27.42], [-5.99, -1.39, 25.99], [-8.36, 4.51, 25.99], [-7.48, 0.06, 25.82], [-4.02, -1.85, 25.83], [-6.04, -3.39, 25.41], [-8.45, 2.39, 25.41], [-7.54, -1.99, 25.3], [-10.46, 1.91, 25.3], [-8.12, -0.8, 24.04], [-4.13, -0.78, 24.05], [-2.16, -1.32, 23.91], [-6.14, -1.3, 23.92], [-8.19, -2.84, 23.5], [-10.57, 2.97, 23.5], [-8.59, 2.47, 23.34], [-6.22, -3.39, 23.34], [-9.22, 3.65, 22.11], [-6.28, -0.21, 22.11], [-4.31, -0.76, 21.95], [-8.31, -0.74, 21.95], [-9.32, 1.62, 21.55], [-6.4, -2.3, 21.57], [-10.77, 3.05, 21.4], [-8.4, -2.82, 21.4], [-5.02, -1.6, 20.17], [-8.49, 0.34, 20.18], [-6.5, -0.2, 20.02], [-9.41, 3.74, 19.99], [-11.49, 2.21, 19.64], [-8.58, -1.75, 19.63], [-6.58, -2.2, 19.47], [-9.52, 1.64, 19.43], [-7.17, -1.04, 18.16], [-3.21, -1.03, 18.14], [-8.65, 0.36, 18.03], [-5.18, -1.53, 18.06], [-7.26, -3.07, 17.78], [-9.66, 2.71, 17.66], [-8.73, -1.69, 17.57], [-11.69, 2.23, 17.59], [-11.3, 0.08, 27.89], [-8.41, -3.91, 27.88], [-12.86, 1.43, 27.63], [-9.38, -0.42, 27.63], [-11.42, -2.0, 27.33], [-14.88, -0.09, 27.33], [-12.9, -0.6, 27.43], [-0.95, -0.59, 27.42], [-13.43, 0.56, 25.99], [-9.42, 0.62, 25.99], [-8.54, -3.83, 25.82], [-11.45, 0.09, 25.83], [-13.48, -1.45, 25.41], [-9.51, -1.5, 25.41], [-14.98, -0.04, 25.3], [-11.53, -1.98, 25.3], [-9.18, -4.7, 24.04], [-11.56, 1.16, 24.05], [-9.59, 0.63, 23.91], [-13.57, 0.64, 23.92], [-6.06, 4.94, 23.5], [-11.63, -0.92, 23.5], [-9.65, -1.42, 23.34], [-13.65, -1.44, 23.34], [-10.29, -0.24, 22.11], [-7.34, -4.11, 22.11], [-11.75, 1.19, 21.95], [-9.37, -4.63, 21.95], [-10.38, -2.26, 21.55], [-13.84, -0.36, 21.57], [-11.84, -0.84, 21.4], [-6.28, 4.97, 21.4], [-12.47, 0.34, 20.18], [-9.54, -3.54, 20.16], [-7.57, -4.1, 20.02], [-10.48, -0.15, 19.97], [-12.55, -1.69, 19.65], [-9.65, -5.62, 19.61], [-14.03, -0.27, 19.44], [-10.58, -2.22, 19.42], [-8.25, -4.91, 18.16], [-10.63, 0.92, 18.15], [-9.72, -3.5, 18.01], [-12.63, 0.41, 18.06], [-14.71, -1.1, 17.66], [-10.71, -1.17, 17.56], [-9.84, -5.56, 17.55], [-12.75, -1.61, 17.61], [-2.81, 2.03, 27.89], [-6.29, 3.87, 27.88], [-4.36, 3.37, 27.63], [-10.44, -4.31, 27.63], [-2.93, -0.05, 27.33], [-6.39, 1.85, 27.33], [-4.4, 1.35, 27.43], [-8.38, 1.36, 27.42], [-4.93, 2.51, 25.99], [-10.48, -3.27, 25.99], [-6.41, 3.96, 25.82], [-2.96, 2.04, 25.83], [-4.98, 0.5, 25.41], [-1.02, 0.44, 25.41], [-6.48, 1.9, 25.3], [-3.03, -0.04, 25.3], [-7.05, 3.09, 24.04], [-12.62, -2.73, 24.05], [-10.65, -3.26, 23.91], [-5.08, 2.59, 23.92], [-7.13, 1.05, 23.5], [-3.14, 1.02, 23.5], [-1.16, 0.53, 23.34], [-5.15, 0.5, 23.34], [-11.35, -4.13, 22.11], [-5.22, 3.68, 22.11], [-12.81, -2.7, 21.95], [-7.24, 3.15, 21.95], [-1.88, -0.32, 21.55], [-5.34, 1.59, 21.57], [-3.35, 1.1, 21.4], [-7.34, 1.07, 21.41], [-3.97, 2.3, 20.19], [-7.42, 4.24, 20.16], [-5.45, 3.7, 19.99], [-1.98, 1.81, 20.0], [-4.05, 0.27, 19.64], [-7.52, 2.13, 19.62], [-5.52, 1.7, 19.47], [-2.09, -0.3, 19.44], [-6.13, 2.86, 18.15], [-11.71, -2.94, 18.19], [-7.6, 4.27, 18.05], [-4.14, 2.38, 18.06], [-6.19, 0.82, 17.77], [-2.24, 0.78, 17.7], [-7.69, 2.18, 17.59], [-4.23, 0.33, 17.58]], "largest_force_eV_per_A": 0.028}, "run_times": ["structure search with the learned potential PET-MAD and D3 (184 atoms): 215 s on 16 vCPUs (Intel Xeon).", "r²SCAN+rVV10 relaxation of a slab in our DFT code, 3 runs (40 to 184 atoms): 50 to 312 s each on 16 vCPUs (AMD EPYC).", "r²SCAN+rVV10 single point of a slab in our DFT code, 3 runs (40 to 184 atoms): 33 to 457 s each on 16 vCPUs (AMD EPYC)."]}